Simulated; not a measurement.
{"formula": "ZrNi4Sn", "space_group": "F-43m", "property": "optical response and colour of a metal", "method": {"name": "r²SCAN", "program": "dft", "known_error": "In our tests on 21 metals, its reflectance near 633 nm missed the measured one by 4 percentage points in the median, but by 19 to 28 in copper, TiN and AuAl₂, and in an earlier test by 38 in VN."}, "notes": ["The spectrum is that of independent particles, without local fields or spin–orbit coupling. The free electrons' damping isn't calculated, but taken as 0.1 eV. The transitions between bands are smeared by 0.1 eV, and their lifetimes, which would smooth peaks and dips, are left out.", "A reflectance is a flat surface's at normal incidence, and the colour is that of its mirror reflection in daylight. They and ε are means over polarisations. The film is free-standing and has that mean ε, and the sunlight is AM1.5G. The sphere is far smaller than the wavelength, and a value for a range is a mean over photon energy. The dip is the lowest clear local minimum from 390 to 750 nm, and its place is only rough.", "These are the figures of the magnetic order that is given, and can change much with that order. The plasma energy and colour can be far off if the moments are false.", "The lowest plasmon is taken as the first energy at which ε₁ rises through zero with an ε₂ under 2, or under 5 if that zero is sharp. The strongest peak of energy loss can lie far higher. Over 8 eV ε₁ often grazes zero, so the plasmon can be many eV wide, and another zero could have counted. Its energy hasn't been tested against measurement."], "caution": "The crystal's structure or ground state is in some doubt; see the notes after the results.", "values": {"unscreened_plasma_energy_of_free_electrons_eV": 2.76, "lowest_plasmon_eV": 15.27, "interband_onset_eV": null, "reflectance_percent": {"450 nm": 61, "550 nm": 59, "633 nm": 57, "650 nm": 57}, "permittivity_at_633_nm": {"ε1": 3.0, "ε2": 27}, "dip_in_reflectance": {"wavelength_nm": 670, "reflectance_percent": 57}, "interband_ε2": {"0.5 eV": 59, "0.75 eV": 43, "1 eV": 37, "1.25 eV": 59, "1.5 eV": 39, "2 eV": 27, "3 eV": 17, "5 eV": 7.3}, "colour_CIELAB": {"L*": 81, "a*": -1, "b*": -1, "C*": 2}, "sunlight_absorbed_by_an_opaque_piece_percent": 39, "daylight_through_a_10_nm_film_percent": 15, "absorption_of_a_small_sphere_in_water_um2_per_um3": {"400 to 700 nm": 11, "700 to 1350 nm": 3.4}, "mean_interband_ε2_from_800_to_2500_nm": 47}, "structure": {"cell": {"a": 6.87}, "sites": [["Zr", "4a", 0, 0, 0], ["Ni", "16e", 0.6252, 0.6252, 0.6252], ["Sn", "4c", 0.25, 0.25, 0.25]], "relaxed_in": "r²SCAN", "starting_structure": "a calculated one from the Materials Project"}, "ground_state": {"method": "r²SCAN", "program": "dft", "energy_above_hull_meV_per_atom": 29, "magnetic_order": "ferromagnetic"}, "notes_on_the_results": {"notes": ["The mean ε₁ first rises through zero at 0.36 eV, but with an ε₂ of 74 that is too damped to count as a plasmon. The lowest zero that is sharp, or has little loss, is the plasmon at 15.27 eV.", "Up to 8 eV, the mean ε₂ of the transitions between bands has a local peak of 60 at 1.3 eV. It is already over 1 at 0.3 eV, the lowest energy that is looked at, so no onset is given. A clear window, in which it stays under 1 just above the plasmon, is looked for only where the plasmon lies under 5 eV.", "The absorption of a small sphere of it in water has no strong, clear peak between 0.5 and 5 eV, but rises to 73 μm² per μm³ by 5 eV. The sphere's plasmon needs ε₁ near −3.5 and a small ε₂.", "The remaining notes are on the crystal's structure and ground state.", "DFT often gives a metal weak moments that the real one lacks, so this one's may not be real."]}, "run_times": {"this_property": ["r²SCAN single point with independent-particle optics (6 atoms, 10×10×10 k-mesh, 51 empty bands, spin-polarised): 9.5 min on 4 vCPUs (AMD EPYC)."]}}